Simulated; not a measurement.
{"material": "amorphous Sn₄₃Ga₃₄Zn₂₃ oxide", "family": "amorphous oxide semiconductors", "design": {"base": "Sn", "second": "Zn", "second_percent": 23, "third": "Ga", "third_percent": 34, "fourth": null, "fourth_percent": 0}, "nominal_atomic_percent": {"Ga": 13.08, "O": 61.54, "Sn": 16.54, "Zn": 8.85}, "method": "One cell of this glass, which learned potentials quenched from the melt and DFT then relaxed. One cell's values scatter about the glass's. Springs kept the hot anions from pairing. So fast a quench leaves more disorder than a real glass has, and the composition may really crystallise or unmix. VASP then calculated the cells in r²SCAN+rVV10 at one k-point, without spin. A cell counts as relaxed if no force is over 0.15 eV/Å. A learned potential proposes how the ions follow a strain or a field, and directions in which it slides are pinned. That can leave one cell's modulus a fifth too high. The moduli are Voigt's averages, an upper bound. Neighbours are counted within 1.32 times the cation's usual distance to its three nearest anions, and their means are over the cations. The mean bond length averages each kind of bond's median. The formation energy is from the elements' crystals and molecules, whose runs had their own cutoff and k-meshes, with no correction. The electrons' responses are plain r²SCAN's. ε∞ is from our DFT code, by perturbation theory on a 3×3×3 mesh, with the cells as VASP had relaxed them. The ions' part of κ is VASP's, with Born charges from a finite field at one k-point. The spectrum is VASP's, of independent electrons on a 3×3×3 mesh, with the empty bands raised by HSE06's shift. Tauc's line is fitted where α is 30,000 to 200,000 per cm, and no gap is given where it ends well below the cells' lowest transitions. The index is at 633 nm, from our DFT code's ε∞, with that spectrum's dispersion.", "check_against_measurements": {"summary": "Against measurements on dense films and bulk glasses of oxides and oxynitrides, this method's mean error, and its root-mean-square error in a change, were: density 1% low and 5% (45 cases); Young's modulus 18% low and 21% (29 cases); index 1% high and 3% (34 cases); dielectric constant κ 3% low and 37% (76 cases); Tauc gap 13% low and 23% (31 cases, and 1 with no value). Over amorphous materials of all sorts, they were 1% high and 2% for 50 bond lengths, and 1% high and 13% for 53 coordination numbers. No formation energy or thermal conductivity was compared. Those cases had ε∞ from VASP's finite field at one k-point, so the index and κ with our DFT code's ε∞ haven't been compared with measurements.", "properties": {"density": {"bar": "met", "least_change_taken_as_resolved": "12%"}, "Young's modulus": {"bar": "missed, with an error in a change of 21% (23% among films), against a bar of 11% and 64% for predicting no change", "least_change_taken_as_resolved": "26%"}, "refractive index": {"bar": "missed, with an error in a change of 4.1% among films, against a bar of 3.5% and 19% for predicting no change", "least_change_taken_as_resolved": "7%"}, "dielectric constant κ": {"bar": "missed, with an error in a change of 37% (45% among films), against a bar of 15% and 90% for predicting no change", "least_change_taken_as_resolved": "57%"}, "mean bond length": {"bar": "missed, with an error in a change of 2.7% among films, against a bar of 2% and 22% for predicting no change", "least_change_taken_as_resolved": "4%"}, "mean coordination number": {"bar": "missed, with an error in a change of 13% (15% among films), against a bar of 10% and 69% for predicting no change", "least_change_taken_as_resolved": "17%"}}}, "atoms_in_the_cell": {"Ga": 12, "O": 59, "Sn": 16, "Zn": 9}, "density_g_per_cm3": 5.931, "youngs_modulus_gpa": 124.759, "mean_coordination": 5.108, "mean_bond_length_angstrom": 2.0, "formation_energy_ev_per_atom": -1.808, "static_dielectric_constant": 12.811, "refractive_index": 2.045, "bulk_modulus_gpa": 115.683, "shear_modulus_gpa": 47.248, "electronic_dielectric_constant": 3.994, "hse06_gap_between_levels_at_gamma_ev": 2.357, "failures": [], "structure_from_the_learned_potential": {"cubic_cell_side_angstrom": 10.636, "positions_angstrom": {"Ga": [[9.435, 3.177, 9.686], [5.933, 4.384, 5.508], [3.703, 9.0, 2.351], [3.731, 1.508, 1.48], [6.82, 7.505, 8.677], [7.291, 6.288, 3.043], [9.549, 7.651, 6.628], [1.309, 0.68, 10.17], [6.611, 4.543, 8.696], [0.107, 2.858, 4.603], [6.921, 8.621, 0.762], [6.612, 7.712, 5.732]], "O": [[1.708, 5.331, 0.602], [8.802, 5.376, 3.404], [8.329, 8.024, 4.955], [3.192, 3.284, 0.499], [9.822, 4.621, 0.578], [2.457, 8.334, 1.109], [8.114, 10.039, 0.233], [0.007, 10.546, 0.616], [6.66, 3.746, 7.059], [4.211, 5.04, 5.979], [8.589, 2.345, 0.612], [2.886, 5.603, 8.935], [9.411, 2.203, 3.121], [4.161, 0.168, 2.834], [0.409, 4.155, 3.17], [9.444, 3.178, 5.916], [8.419, 2.019, 8.466], [8.334, 4.742, 9.155], [5.269, 2.428, 1.829], [3.498, 8.053, 9.136], [10.27, 7.75, 0.469], [2.315, 2.067, 2.623], [0.147, 4.538, 8.803], [8.795, 9.847, 8.25], [4.743, 6.178, 0.746], [6.64, 2.868, 4.711], [5.633, 6.095, 8.487], [0.982, 7.143, 3.407], [1.418, 3.792, 5.659], [5.646, 3.626, 9.898], [10.103, 7.47, 8.518], [1.029, 9.995, 8.924], [6.22, 9.153, 9.127], [3.054, 0.47, 0.096], [7.206, 8.035, 2.503], [4.04, 1.558, 5.387], [5.099, 8.094, 6.76], [7.698, 7.246, 10.299], [1.84, 9.665, 3.269], [2.924, 9.846, 5.629], [3.856, 4.619, 2.877], [8.44, 0.435, 5.337], [10.247, 6.115, 5.999], [0.282, 8.9, 5.984], [3.75, 7.82, 3.812], [0.659, 2.378, 10.024], [9.64, 9.842, 3.04], [7.201, 0.37, 2.605], [3.743, 10.49, 8.011], [2.338, 7.393, 6.612], [5.609, 0.848, 9.932], [5.081, 9.022, 0.924], [7.741, 7.204, 7.166], [6.034, 9.481, 4.932], [6.928, 4.784, 1.914], [6.349, 0.839, 7.19], [0.87, 1.211, 4.941], [6.22, 6.093, 4.614], [3.057, 2.84, 8.23]], "Sn": [[2.619, 0.695, 4.163], [7.795, 9.641, 3.928], [9.053, 0.677, 1.714], [3.923, 6.59, 7.484], [4.389, 9.788, 9.788], [7.336, 0.329, 9.003], [1.924, 8.206, 4.787], [1.945, 3.913, 9.533], [9.962, 9.187, 9.702], [7.824, 2.106, 6.341], [2.089, 4.061, 2.17], [5.138, 4.279, 1.103], [8.846, 3.849, 2.11], [3.026, 6.79, 0.021], [9.548, 6.165, 9.976], [4.821, 10.354, 6.32]], "Zn": [[2.07, 9.244, 7.507], [0.56, 8.574, 2.052], [4.139, 6.024, 4.117], [4.606, 2.185, 9.047], [3.04, 3.103, 6.294], [10.242, 10.466, 5.148], [10.456, 5.894, 4.159], [6.003, 1.649, 3.391], [0.046, 4.524, 6.87]]}}, "structure_relaxed_by_dft": {"cubic_cell_side_angstrom": 10.612, "positions_angstrom": {"Ga": [[9.413, 3.161, 9.671], [5.934, 4.365, 5.476], [3.698, 8.986, 2.346], [3.732, 1.513, 1.466], [6.808, 7.476, 8.658], [7.269, 6.281, 3.026], [9.528, 7.64, 6.614], [1.303, 0.679, 10.149], [6.595, 4.526, 8.674], [0.115, 2.856, 4.598], [6.898, 8.596, 0.749], [6.601, 7.683, 5.717]], "O": [[1.692, 5.331, 0.595], [8.77, 5.358, 3.414], [8.327, 8.011, 4.946], [3.177, 3.277, 0.487], [9.802, 4.605, 0.602], [2.438, 8.328, 1.102], [8.1, 10.014, 0.231], [0.005, 10.525, 0.628], [6.646, 3.723, 7.036], [4.205, 5.014, 5.965], [8.553, 2.333, 0.614], [2.883, 5.591, 8.914], [9.399, 2.191, 3.117], [4.179, 0.185, 2.844], [0.402, 4.15, 3.166], [9.428, 3.172, 5.914], [8.414, 1.999, 8.445], [8.319, 4.724, 9.145], [5.272, 2.428, 1.828], [3.482, 8.042, 9.112], [10.253, 7.728, 0.476], [2.303, 2.068, 2.614], [0.152, 4.551, 8.789], [8.759, 9.795, 8.222], [4.73, 6.174, 0.749], [6.648, 2.858, 4.668], [5.608, 6.076, 8.464], [0.983, 7.132, 3.388], [1.431, 3.808, 5.637], [5.615, 3.609, 9.867], [10.092, 7.445, 8.503], [1.005, 9.979, 8.896], [6.209, 9.124, 9.127], [3.045, 0.455, 0.103], [7.194, 8.03, 2.497], [4.067, 1.566, 5.362], [5.094, 8.085, 6.762], [7.689, 7.21, 10.284], [1.849, 9.66, 3.255], [2.922, 9.833, 5.615], [3.835, 4.609, 2.868], [8.419, 0.423, 5.339], [10.227, 6.101, 5.986], [0.298, 8.888, 5.984], [3.75, 7.803, 3.809], [0.648, 2.379, 10.005], [9.63, 9.827, 3.048], [7.18, 0.365, 2.596], [3.731, 10.487, 7.996], [2.332, 7.367, 6.585], [5.599, 0.846, 9.919], [5.062, 9.003, 0.929], [7.729, 7.156, 7.15], [6.016, 9.457, 4.912], [6.91, 4.784, 1.888], [6.332, 0.832, 7.179], [0.884, 1.215, 4.948], [6.198, 6.083, 4.6], [3.036, 2.83, 8.191]], "Sn": [[2.623, 0.71, 4.155], [7.778, 9.621, 3.922], [9.026, 0.675, 1.717], [3.908, 6.577, 7.467], [4.375, 9.768, 9.764], [7.323, 0.328, 8.989], [1.92, 8.19, 4.771], [1.943, 3.905, 9.499], [9.931, 9.157, 9.684], [7.807, 2.097, 6.321], [2.069, 4.059, 2.157], [5.122, 4.268, 1.092], [8.802, 3.831, 2.117], [3.013, 6.783, 0.023], [9.547, 6.139, 9.961], [4.811, 10.32, 6.308]], "Zn": [[2.037, 9.239, 7.477], [0.546, 8.58, 2.047], [4.118, 6.003, 4.118], [4.596, 2.164, 8.989], [3.067, 3.127, 6.259], [10.227, 10.447, 5.131], [10.435, 5.882, 4.147], [5.923, 1.594, 3.413], [0.045, 4.512, 6.859]]}}, "run_times": ["r²SCAN response to a field in our DFT code, 4 runs (96 to 104 atoms): 26 to 31 s each on one H100."]}